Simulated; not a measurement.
{"what": "Modifying a surface, as before an etch: added H, on bare AlN(10-10)", "coverage": "2 H atoms in the cell, which is 2.2 per nm², or 1/3 for each (1×1) cell of the unreconstructed face", "series": "The coverage changes, through 2, 4, 6, 8, 12 and 18 in the cell.", "method": "Plane-wave PAW DFT in our DFT code, with a smooth cutoff centred on 570 eV, a Γ-centred 2×2 mesh, a dipole correction, and Gaussian smearing of 0.02 eV, extrapolated to zero. Slabs and gases were relaxed in r²SCAN+rVV10. RPBE, rev-vdW-DF2 and HSE06 are single points on the r²SCAN+rVV10 structures and lattice, and of those only rev-vdW-DF2 has dispersion. The cell keeps the untreated lattice, so a modified layer can be strained. Energies have no zero-point, thermal or spin–orbit terms, and none is a barrier. Each slab's energy had a search for lower electronic states, spin-polarised ones included (a lighter one in HSE06). Each gas is the lowest of a few shapes, in each functional's own lowest spin, which needn't be the measured ground state.", "starting_surface": "Al₄₈N₄₈, over 92.6 Å². The slab was cut from the bulk crystal, with 4 bilayers and a bare, relaxed back. The lowest 2 are held.", "search": "Basin hopping with short anneals, on the learned potentials PET-MAD-XS and PET-MAD-S (1.6), which have no spin, tried 7,258 structures, with the added atoms on the surface, in its bonds and beneath it. The lowest structures on like materials and with other added elements were also tried here, first on a learned potential. The surface's own atoms could move, but none was added or lost. A structure didn't count if a molecule had come off (but for a hydride that hydrogen bonds hold), if two like added atoms had bonded, if one lay among the held atoms, or if it stood over 6 Å above the starting top. DFT calculated 8 of them and relaxed 4, with PET-MAD-S choosing the optimiser's steps. The lowest in this cell needn't be the real surface's form, nor one that it can reach.", "known_errors": "This surface's values haven't been checked against measurements. On elemental metals, r²SCAN+rVV10 overbound 14 measured adatoms by a mean 12% of their bonds (0.41 eV), and RPBE erred by 5%. Against nine measured enthalpies of reactions among main-group gases, the bare electronic energies were off by a mean 2% (0.16 eV) in r²SCAN+rVV10, 8% in RPBE, 5% in rev-vdW-DF2 and 2% in HSE06. Against four of tungsten's fluorides, which also lack spin–orbit coupling, r²SCAN+rVV10 overbound by a mean 7% (0.9 eV). Removal energies haven't been checked against measurements, and aren't etch rates. They can jump by several eV between coverages, with how well the hole heals. Of about 1,600 whose remaining atoms another calculation also reached, a fifth were over 10% lower with the rest in its lowest known form. RPBE's removal energies can be far below the others'. In one test each on Si, TiN and HfO₂, relaxing the slabs in RPBE at its own volume raised them by 1, 5 and 19% (up to 0.65 eV), which closed under a fifth of that difference. A second search, twice as hard and from another seed, ended over 0.05 eV a cell above or below the first in 3 of 78 plain overlayers, and in 33 of 76 rebuilt layers. Those 33 differed by a median 3% of the mean reaction energy (0.04 eV), and four by over 10%. On the same structures and one k-point, VASP differed from our DFT code by a mean 0.7% in both 173 reaction energies (0.01 eV) and 100 removal energies (0.03 eV).", "lowest_structure_in_r²SCAN+rVV10": "The added atoms lie on the surface, and break none of its back bonds.", "reaction_energies_eV (negative is downhill)": [{"reaction": "1/2 H₂(g) → H(surface)", "mean_from_the_starting_surface": {"r²SCAN+rVV10": -0.85, "RPBE": -0.69, "rev-vdW-DF2": -0.77, "HSE06": -0.85}, "methods_on_its_sign": "they agree"}, {"reaction": "H(g) → H(surface)", "mean_from_the_starting_surface": {"r²SCAN+rVV10": -3.18, "RPBE": -2.98, "rev-vdW-DF2": -3.2, "HSE06": -3.11}, "methods_on_its_sign": "they agree"}], "the_modified_layer": {"about": "All in r²SCAN+rVV10, as means over each group. For the surface's own atoms, two numbers are the values before and after the modification. Bonds are judged by distance. A back bond joins two of the starting surface's atoms, other than H and terminal groups, and counts as broken once it's 25% longer or another atom has gone into it. ICOHP (more negative for a stronger covalent bond, and not a bond energy) and the bond order ICOBI come from our DFT code's own, still provisional projection, and compare only between bonds of the same elements. Bader's charges are left out where their basins are in doubt. Löwdin's depend on the projection, and show only trends.", "added_atoms": [{"atoms": "1 H, bonded to 1 N", "height_over_those_Å": 0.98, "Bader_charge_e": 0.35, "Löwdin_charge_e": 0.31, "H–N": {"length_Å": 1.022, "ICOHP_eV": -8.57, "ICOBI": 0.86}}, {"atoms": "1 H, bonded to 1 Al", "height_over_those_Å": 1.56, "Bader_charge_e": -0.77, "Löwdin_charge_e": -0.21, "H–Al": {"length_Å": 1.593, "ICOHP_eV": -5.72, "ICOBI": 0.84}}], "lowest_and_highest_added_atom_over_the_starting_top_Å": [0.98, 1.69], "mean_distance_to_the_nearest_like_added_atom_Å": {"H": 2.61}, "the_surface's_atoms": [{"atoms": "1 Al, bonded to 1 H of the added atoms", "rise_Å": 0.33, "Bader_charge_e": [2.43, 2.45], "change_of_Löwdin_charge_e": -0.21, "back_bonds_an_atom": {"before": 3.0, "kept": 3.0}, "kept_back_bonds": {"to": "N", "length_Å": [1.81, 1.908], "ICOHP_eV": [-6.41, -5.02], "ICOBI": [0.776, 0.572]}}, {"atoms": "1 N, bonded to 1 H of the added atoms", "rise_Å": 0.0, "Bader_charge_e": [-2.42, -2.04], "change_of_Löwdin_charge_e": 0.08, "back_bonds_an_atom": {"before": 3.0, "kept": 3.0}, "kept_back_bonds": {"to": "Al", "length_Å": [1.804, 1.897], "ICOHP_eV": [-6.81, -5.39], "ICOBI": [0.797, 0.574]}}], "broken_back_bonds_in_the_cell": 0}, "levels_eV": {"about": "The edges are the highest filled and lowest empty levels on the mesh, from the vacuum over the top face. The whole slab's are often states of its untreated back, so the upper half's take only levels with a third or more of their weight above about the starting slab's middle, and can jump by 1 eV or more as a level crosses that share. They are a thin slab's, which may be surface states, and aren't the bulk's ionisation energy or electron affinity.", "edges": {"r²SCAN+rVV10": {"before": {"whole_slab": [-5.83, -2.68], "upper_half": [-5.83, -2.68]}, "after": {"whole_slab": [-5.93, -2.85], "upper_half": [-5.93, -2.57]}}, "HSE06": {"before": {"whole_slab": [-6.3, -2.43], "upper_half": [-6.3, -2.43]}, "after": {"whole_slab": [-6.42, -2.6], "upper_half": [-6.42, -2.33]}}}, "rise_of_the_vacuum_level_over_the_held_atoms'_potential": {"r²SCAN+rVV10": 0.23, "RPBE": 0.23, "rev-vdW-DF2": 0.2, "HSE06": 0.24}}, "other_structures": {"others_that_r²SCAN+rVV10_relaxed_to_within_0.01_to_0.2_eV_a_cell": 0, "some_with_other_sites_or_bonds (which needn't be the next lowest)": [{"r²SCAN+rVV10_energy_above_this_one_eV_a_cell": 0.93, "added_atoms": "1 H bonded to 1 Al; 1 H bonded to 1 N. Broken bonds of the surface's own: 1. New ones: 2."}]}, "structure": {"about": "Relaxed in r²SCAN+rVV10, in Cartesian Å, and without its 48 deepest atoms.", "cell": [[10.556, 0.0, 0.0], [-4.685, 8.773, 0.0], [0.0, 0.0, 28.0]], "added": ["H 3.10 4.07 12.55", "H 1.92 6.29 11.84"], "others": ["Al 2.96 4.35 10.99", "N -0.68 4.59 10.87", "N 4.78 7.51 10.87", "N 2.05 6.05 10.86", "N 1.65 0.20 10.85", "N 7.13 3.13 10.85", "N 4.39 1.67 10.82", "Al 0.15 3.04 10.67", "Al 5.60 5.95 10.67", "Al -2.21 7.44 10.66", "Al 7.95 1.59 10.66", "Al 5.20 0.15 10.61", "Al -2.33 4.37 10.10", "Al 5.88 8.76 10.10", "Al 5.48 2.94 10.09", "Al 2.73 1.47 10.09", "Al 0.37 5.81 10.04", "Al 3.18 7.31 10.04", "N -3.23 6.05 10.03", "N -0.89 1.66 10.03", "N 4.57 4.60 10.02", "N 1.85 3.15 10.02", "N -0.49 7.50 10.02", "N 6.94 0.19 10.02", "N -2.07 3.88 8.22", "N 6.14 8.26 8.22", "N 0.68 5.34 8.22", "N 3.40 6.79 8.22", "N 5.75 2.42 8.21", "N 3.01 0.95 8.21", "Al 4.28 5.12 8.21", "Al 1.58 3.67 8.21", "Al 7.03 6.60 8.18", "Al -1.18 2.21 8.18", "Al -0.79 8.07 8.17", "Al 6.64 0.76 8.17", "Al 6.84 3.67 7.35", "Al 1.36 0.74 7.35", "Al 4.10 2.20 7.34", "Al -0.97 5.12 7.34", "Al 4.50 8.04 7.34", "Al 1.76 6.59 7.33", "N 5.94 5.34 7.33", "N 0.47 2.42 7.33", "N 8.29 0.95 7.33", "N -1.87 6.79 7.32", "N 0.87 8.26 7.32", "N 3.21 3.87 7.31"]}, "run_times": ["r²SCAN+rVV10 relaxation of the starting surface in our DFT code, with other functionals' single points (96 atoms): 544 s on 16 vCPUs (Intel Xeon).", "r²SCAN+rVV10 relaxations of a gas in our DFT code, with other functionals' single points, 2 runs (1 to 2 atoms): 29 to 164 s each on 8 vCPUs (AMD EPYC).", "relaxations with the treatment undone, on the learned potential PET-MAD-S (1.6): 56 s on 16 vCPUs (Intel Xeon).", "HSE06 single points in our DFT code, from r²SCAN+rVV10's states, 2 runs (96 to 98 atoms): 451 to 525 s each on 32 vCPUs (AMD EPYC 9755, Intel Xeon).", "basin hopping on the learned potentials PET-MAD-XS and PET-MAD-S (1.6), 2 runs (98 atoms): 798 to 911 s each on 16 vCPUs (AMD EPYC).", "r²SCAN+rVV10 relaxations of a coverage's candidates in our DFT code, with other functionals' single points (98 atoms): 541 s on 16 vCPUs (AMD EPYC).", "relaxations with a learned potential, and not DFT, 2 runs (98 atoms): 1 s each on one shared H100.", "a look for atoms to remove, on the learned potential PET-MAD-S (1.6): 3 s on 16 vCPUs (Intel Xeon)."]}